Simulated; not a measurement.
{"formula": "RbCrIO6", "space_group": "C2", "property": "electric field gradients and quadrupole couplings", "method": {"name": "r²SCAN", "program": "dft", "known_error": "In our tests on 74 crystals, none a known magnet or with a U, 83 quadrupole couplings lay typically 10% from the measured ones, but small ones can be far off, and in four salts with nearly degenerate d orbitals Fe's Mössbauer splittings were mostly 1.6 to 3 times too large."}, "notes": ["The gradients are for atoms at rest. Vzz is the tensor's principal value of largest size. A coupling is the size of eQVzz/h, for the isotope's tabulated quadrupole moment Q (Stone, IAEA, INDC(NDS)-0833, 2021). A site's number counts its element's sites in the structure's order.", "Spin–orbit coupling is left out, which can move the gradients at and beside I. In our tests it moved some heavy elements' by next to nothing, and Bi's in Bi₂Se₃ by over half.", "The gradients are those of the magnetic state, whose order, uneven filling of the orbitals or slight distortion can give a site a gradient or an asymmetry that the structure's symmetry forbids. Where it makes a site's atoms differ, the largest is given. An NQR line leaves out the hyperfine field of that order, which would split it.", "The remaining notes are on the crystal's structure and ground state.", "r²SCAN can choose the wrong magnetic order, or give one to a crystal that really has none."], "caution": "The crystal's structure or ground state is in some doubt; see the notes after the results.", "values": {"sites": {"Rb": {"Vzz_1e21_V_per_m2": -6.4, "asymmetry": 0.13, "isotope": "87Rb", "quadrupole_coupling_size_MHz": 20.7, "highest_NQR_line_MHz": 10.4}, "Cr": {"Vzz_1e21_V_per_m2": -7.12, "asymmetry": 0.01, "isotope": "53Cr", "quadrupole_coupling_size_MHz": 25.8, "highest_NQR_line_MHz": 12.9}, "I": {"Vzz_1e21_V_per_m2": 10.4, "asymmetry": 0.1, "Vzz_axis": "at 79° to its shortest bond (to O)", "isotope": "127I", "quadrupole_coupling_size_MHz": 173, "highest_NQR_line_MHz": 51.7}, "O1": {"Vzz_1e21_V_per_m2": 12.8, "asymmetry": 0.48, "isotope": "17O", "quadrupole_coupling_size_MHz": 7.94, "highest_NQR_line_MHz": 2.29}, "O2": {"Vzz_1e21_V_per_m2": 13.4, "asymmetry": 0.46, "isotope": "17O", "quadrupole_coupling_size_MHz": 8.3, "highest_NQR_line_MHz": 2.4}, "O3": {"Vzz_1e21_V_per_m2": 9.87, "asymmetry": 0.35, "isotope": "17O", "quadrupole_coupling_size_MHz": 6.11, "highest_NQR_line_MHz": 1.79}}}, "structure": {"cell": {"a": 5.165, "b": 8.669, "c": 6.369, "beta": 91.27}, "sites": [["Rb", "2a", 0, 0, 0], ["Cr", "2b", 0, 0.6754, 0.5], ["I", "2b", 0, 0.3318, 0.5], ["O", "4c", 0.1123, 0.4971, 0.6684], ["O", "4c", 0.189, 0.1921, 0.6681], ["O", "4c", 0.1979, 0.8023, 0.6698]], "relaxed_in": "r²SCAN", "starting_structure": "a calculated one from the Alexandria database"}, "ground_state": {"method": "r²SCAN", "program": "dft", "energy_above_hull_meV_per_atom": 67, "magnetic_order": "antiferromagnetic"}, "notes_on_the_results": {"notes": ["By Löwdin's projections, I's p orbital along the axis of Vzz holds 0.83 electrons, and the two across it 0.82 each on average. These counts move charge from anions to cations, so they compare only between sites with like neighbours, and to about 0.03 electron. In our tests an imbalance of under 0.2 electron followed the gradient poorly.", "The remaining notes are on the crystal's structure and ground state.", "Without a U, the gap in r²SCAN of a compound with moments on an open d shell can be several times too narrow."]}, "run_times": {"this_property": ["r²SCAN single point with electric field gradients (18 atoms, 144 k-points, spin-polarised): 42 s on 16 vCPUs (AMD EPYC).", "r²SCAN single point (18 atoms, 144 k-points, spin-polarised): 46 s on 16 vCPUs (AMD EPYC).", "Together these used 23 vCPU-minutes."]}}